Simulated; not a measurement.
{"formula": "Ba3CoPu2O9", "space_group": "P-3m1", "property": "band gap", "method": {"name": "HSE06, without phonons or spin–orbit coupling", "program": "dft", "known_error": "In our tests HSE06 left no gap in two magnets that are measured to have one of about 1 eV or more."}, "notes": ["The calculation keeps the crystal's symmetry, so it could miss a gap that needs orbitals or charges to order, or atoms to pair.", "The remaining notes are on the crystal's structure and ground state.", "A partly filled 5f shell has several states in r²SCAN, and a calculation can end in one that is up to 0.1 eV per atom above the lowest, with another gap and another ranking of the magnetic orders.", "r²SCAN puts the filled 5f levels of plutonium too high and the empty ones too low, so the real gap may be much wider than r²SCAN's, as it was by 1.5 to 2 eV in our tests of three dioxides.", "r²SCAN+U can choose the wrong magnetic order, or give one to a crystal that really has none."], "caution": "Some of these results are doubtful; see the notes after them.", "values": {"band_gap_eV": 0.0, "sizes_of_the_largest_moments_within_atomic_spheres_μB": {"Pu": 2.89, "Co": 2.61}}, "structure": {"cell": {"a": 5.985, "c": 7.389}, "sites": [["Ba", "1a", 0, 0, 0], ["Ba", "2d", "1/3", "2/3", 0.3458], ["Co", "1b", 0, 0, 0.5], ["Pu", "2d", "1/3", "2/3", 0.8222], ["O", "3e", 0.5, 0, 0], ["O", "6i", 0.1667, 0.8333, 0.6646]], "relaxed_in": "r²SCAN+U (U = 2.3 eV on Co)", "starting_structure": "a calculated one from the Alexandria database"}, "ground_state": {"method": "r²SCAN+U", "program": "dft", "energy_above_hull_meV_per_atom": 0, "band_gap_eV": 1.06, "band_gap_with_spin_orbit_eV": 1.03, "magnetic_order": "antiferromagnetic"}, "notes_on_the_results": {"notes": ["HSE06's gap comes out well under the semilocal one, so its electrons may have settled in another state.", "The valence and conduction bands overlap, by at least 0.24 eV.", "The remaining notes are on the crystal's structure and ground state.", "The ground state's moments on plutonium are the spins alone, without the orbital moments that spin–orbit coupling brings. The real moments on plutonium, and their order, may be quite different, or they may vanish."]}, "run_times": {"this_property": ["HSE06 single point with band energies, 2 runs (30 atoms, 36 k-points, bands at 3 k-points, spin-polarised): 7.9 to 41 min each on 32 vCPUs (Intel Xeon).", "PBEsol+U single point, 6 runs (30 atoms, 9 k-points, spin-polarised): 28 s to 5.8 min each on 4 vCPUs (Intel Xeon), summing to 15 min.", "PBEsol+U single point, 2 runs (30 atoms, 9 k-points, spin-polarised): 87 s to 1.9 min each on 16 vCPUs (Intel Xeon).", "PBEsol+U search for the lowest filling of the orbitals (30 atoms, 9 k-points, spin-polarised, light settings): 11 min on 4 vCPUs (Intel Xeon).", "Together these used 29 vCPU-hours."]}}